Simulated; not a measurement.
{"formula": "TiCl3", "space_group": "C2/c", "property": "relaxed structure and formation energy", "method": {"name": "r²SCAN+U+rVV10 (U = 1.4 eV on Ti)", "program": "dft", "known_error": "On oxides and halides with a U in our tests, it missed measured formation enthalpies by 0.03 eV per atom and volumes by 2% on average. Its competing phases and elements may have used any of our builds. Put on one zero, their energies agreed within 0.13 meV per atom in nine of ten, but about one magnetic run in fifty ended in another state."}, "notes": ["A learned potential took the relaxation's first steps, and DFT finished it. No distortion of lower symmetry was looked for, except any that an order of spins or orbitals brings, so the crystal may be unstable against one.", "The hull is built from a list of measured and predicted phases of these elements, in the same method. Most of those were relaxed by a learned potential and then loosely by DFT, which in a few left the potential's cell as it was.", "The energies of the metals with a U, and of O₂, F₂ and Cl₂, each have a shift that is fitted to measured formation enthalpies.", "A label such as Ti1 counts that element's sites, in the structure's order.", "The formation energy is relative to Ti's fitted energy and Cl₂'s fitted energy.", "Its gap is called direct or indirect in the zone of the magnetic cell, which is twice as large as the crystal's primitive cell and folds its bands.", "In our tests on five chlorides and bromides, the gap in r²SCAN with a U was up to 1.5 eV too narrow.", "r²SCAN+U+rVV10 can choose the wrong magnetic order, or give one to a crystal that really has none.", "A U can give moments to a compound with one d electron that really has none, as it does the metal SrVO₃, and VO₂, whose ions really pair.", "With a U, an order of the d orbitals can distort a crystal far more than it really does."], "caution": "Some of these results are doubtful; see the notes after them.", "values": {"formation_energy_eV_per_atom": -1.899, "energy_above_hull_meV_per_atom": 0, "band_gap_eV": 1.68, "gap_is_direct": false, "least_direct_gap_eV": 1.75, "density_g_per_cm3": 2.66, "volume_Å3_per_atom": 24.1, "magnetic_order": "antiferromagnetic", "kind_of_order_is_decided_in_this_method": false, "net_moment_μB_per_formula_unit": 0.0, "dimensions_of_bonding": 2, "is_polar": false, "nearest_neighbours_Å": {"Ti–Cl": 2.38}, "neighbours": {"Ti1": "6 Cl (2 at 2.38, 2 at 2.43 and 2 at 2.50 Å) [TiCl₆ octahedron, angles 85 to 94°]", "Ti2": "6 Cl (2 at 2.38, 2 at 2.42 and 2 at 2.50 Å) [TiCl₆ octahedron, angles 85 to 94°]", "Cl1": "2 Ti at 2.42 and 2.43 Å (92° apart)", "Cl2": "2 Ti at 2.38 and 2.50 Å (95° apart)", "Cl3": "2 Ti at 2.38 and 2.50 Å (95° apart)"}, "shortest_distances_of_other_pairs_Å": {"Ti–Ti": 3.49}, "lowest_mixture_of_other_formulas": [{"formula": "TiCl4", "space_group": "P2/c", "share_of_atoms": 0.521, "formation_energy_eV_per_atom": -1.724, "structure_is_by_analogy": true}, {"formula": "Ti7Cl16", "space_group": "Pnnm", "share_of_atoms": 0.479, "formation_energy_eV_per_atom": -1.862, "structure_is_from": "the Materials Project"}], "energy_above_that_mixture_meV_per_atom": -109}, "measured": ["Measured at an unlisted temperature: a = 6.064 Å, b = 10.570 Å, c = 11.710 Å and β = 90.28° (Zhurnal Neorganicheskoi Khimii 36, 1117, 1991; COD 1535658). The relaxed volume is 2.7% larger. In the measured cell, the relaxed fractional coordinates put every atom within 0.15 Å of its measured place.", "The calculation began from the structure of COD 1535650 (Zhurnal Neorganicheskoi Khimii 36, 1117, 1991).", "Measured on TiCl3 (α, R-3): density 2.71 g/cm³ (X-ray diffraction).", "Measured on TiCl3 (phase not stated): density 2.71 g/cm³.", "Measured on TiCl3 (hexagonal): density 2.64 g/cm³ (298 K).", "Measured on TiCl3 (phase not stated): formation enthalpy -172.3 kcal/mol (298 K, reduction equilibria).", "Measured: volume 23.45 Å³/atom (diffraction)."], "structure": {"cell": {"a": 6.107, "b": 10.847, "c": 11.642, "beta": 90.56}, "sites": [["Ti", "4e", 0, 0.0062, 0.25], ["Ti", "4e", 0, 0.328, 0.25], ["Cl", "8f", 0.149, 0.1673, 0.1291], ["Cl", "8f", 0.181, 0.1564, 0.6315], ["Cl", "8f", 0.1806, 0.4907, 0.1317]], "relaxed_in": "r²SCAN+U+rVV10 (U = 1.4 eV on Ti)", "before_relaxation": {"source": "a measured one from the Crystallography Open Database", "space_group": "P-31c", "cell": {"a": 6.143, "c": 11.718}, "sites": [["Ti", "2a", 0, 0, 0.25], ["Ti", "2c", "1/3", "2/3", 0.25], ["Cl", "12i", 0.0081, 0.3351, 0.1326]]}}, "notes_on_the_results": {"notes": ["The crystal's relaxation began in space group P-31c with 16 atoms in the primitive cell, and didn't keep that symmetry.", "Through its 6 Cl, each Ti shares edges with 3 Ti.", "The strongest bonds, judged by their lengths, form layers, and the shortest contact between those is Cl–Cl at 3.63 Å.", "The TiCl₄ in the mixture lies 19 meV per atom below a measured form, which is in space group P2_1/c (COD 2201249).", "Another structure of this formula, a measured one (COD 1535654) in space group C2/m, lies 1 meV per atom above the crystal, which counts as a tie, and has nearly the same volume.", "The magnetic order is undecided, since the lowest states are too close to rank with confidence.", "Occupations of the d shells' natural orbitals, out of 1 for each spin, with U = 1.4 eV on Ti: Ti1, majority 0.98, 0.28, 0.21, 0.12, 0.11 and minority 0.25, 0.21, 0.09 × 2, 0.06; Ti2, majority 0.98, 0.29, 0.21, 0.12, 0.11 and minority 0.25, 0.21, 0.09 × 2, 0.06.", "The electrons with a U may settle in several states, and this is the lowest that a search found in this cell. The orbitals with a U have less symmetry than the starting structure, and the atoms were free to follow."]}, "run_times": {"relaxation_and_ground_state": ["r²SCAN+U+rVV10 single point, 3 runs (16 atoms): from 10 s (30 k-points, light settings) to 20 s (32 k-points, spin-polarised) on 4 vCPUs (AMD EPYC), summing to 45 s.", "r²SCAN+U+rVV10 single point, 29 runs (spin-polarised): from 6 s (16 atoms, 32 k-points, light settings) to 19 s (32 atoms, 16 k-points, light settings) on 16 vCPUs (AMD EPYC), summing to 6.3 min.", "r²SCAN+U+rVV10 search for the lowest filling of the orbitals, 3 runs (spin-polarised, light settings): from 48 s (32 atoms, 4 k-points) to 7.6 min (16 atoms, 12 k-points) on 4 vCPUs (AMD EPYC), summing to 15 min.", "r²SCAN+U+rVV10 relaxation, 8 runs (spin-polarised): from 13 s (16 atoms, 48 k-points, 2 steps) to 42 s (32 atoms, 16 k-points, 7 steps) on 16 vCPUs (AMD EPYC), summing to 3.4 min.", "r²SCAN+U+rVV10 single point with band energies, 3 runs (32 atoms, 48 k-points, spin-polarised): from 23 s (bands at 10 k-points) to 54 s (bands at 30 k-points) on 16 vCPUs (AMD EPYC), summing to 2.0 min.", "Together these used 4.2 vCPU-hours."]}}